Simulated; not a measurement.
{"formula": "Cs2VBr5", "space_group": "I4mm", "property": "relaxed structure and formation energy", "method": {"name": "r²SCAN+U+rVV10 (U = 1 eV on V)", "program": "dft", "known_error": "On oxides and halides with a U in our tests, it missed measured formation enthalpies by 0.03 eV per atom and volumes by 2% on average. Its competing phases and elements may have used any of our builds. Put on one zero, their energies agreed within 0.13 meV per atom in nine of ten, but about one magnetic run in fifty ended in another state."}, "notes": ["A learned potential took the relaxation's first steps, and DFT finished it. No distortion of lower symmetry was looked for, except any that an order of spins or orbitals brings, so the crystal may be unstable against one.", "The hull is built from a list of measured and predicted phases of these elements, in the same method. Most of those were relaxed by a learned potential and then loosely by DFT, which in a few left the potential's cell as it was.", "The energies of the metals with a U, and of O₂, F₂ and Cl₂, each have a shift that is fitted to measured formation enthalpies.", "A label such as Br1 counts that element's sites, in the structure's order.", "The formation energy is relative to bcc Cs, V's fitted energy and solid Br₂.", "Our list of phases has no other structure of this formula, so none was compared.", "In our tests on five chlorides and bromides, the gap in r²SCAN with a U was up to 1.5 eV too narrow.", "r²SCAN+U+rVV10 can choose the wrong magnetic order, or give one to a crystal that really has none."], "caution": "Some of these results are doubtful; see the notes after them.", "structure": {"cell": {"a": 7.824, "c": 9.928}, "sites": [["Cs", "4b", 0, 0.5, 0], ["V", "2a", 0, 0, 0.2072], ["Br", "2a", 0, 0, 0.9672], ["Br", "8c", 0.224, 0.224, 0.2525]], "relaxed_in": "r²SCAN+U+rVV10 (U = 1 eV on V)", "before_relaxation": {"source": "a calculated one from the Alexandria database", "space_group": "I4mm", "cell": {"a": 8.154, "c": 10.076}, "sites": [["Cs", "4b", 0, 0.5, 0], ["V", "2a", 0, 0, 0.2041], ["Br", "2a", 0, 0, 0.9681], ["Br", "8c", 0.2151, 0.2151, 0.2526]]}}, "values": {"formation_energy_eV_per_atom": -1.552, "energy_above_hull_meV_per_atom": 66, "band_gap_eV": 1.4, "gap_is_direct": false, "least_direct_gap_eV": 1.43, "density_g_per_cm3": 3.91, "volume_Å3_per_atom": 37.98, "magnetic_order": "ferromagnetic", "kind_of_order_is_decided_in_this_method": false, "net_moment_μB_per_formula_unit": 2.0, "dimensions_of_bonding": 3, "is_polar": true, "nearest_neighbours_Å": {"V–Br": 2.38, "Cs–Br": 3.71}, "neighbours": {"Cs": "10 Br (4 at 3.71, 4 at 3.74 and 2 at 3.93 Å)", "V": "5 Br (1 at 2.38 and 4 at 2.52 Å) [VBr₅ square pyramid]", "Br1": "1 V at 2.38 Å and 4 Cs at 3.93 Å", "Br2": "1 V at 2.52 Å and 4 Cs (2 at 3.71 and 2 at 3.74 Å)"}, "lowest_mixture_of_other_formulas": [{"formula": "Cs3V2Br9", "space_group": "P6_3/mmc", "share_of_atoms": 0.875, "formation_energy_eV_per_atom": -1.555, "structure_is_by_analogy": true}, {"formula": "CsBr", "space_group": "Pm-3m", "share_of_atoms": 0.125, "formation_energy_eV_per_atom": -2.06, "structure_is_from": "the Materials Project"}], "energy_above_that_mixture_meV_per_atom": 66}, "notes_on_the_results": {"notes": ["The magnetic order is undecided, since the lowest states are too close to rank with confidence. The spins lie 7.4 Å or more apart and hardly couple, so they would be paramagnetic at all but the lowest temperatures.", "The gap depends on the order: in r²SCAN+U+rVV10 and on the same k-points, another state, with opposed spins and no net moment, has a gap that is 0.07 eV wider.", "Occupations of the d shells' natural orbitals, out of 1 for each spin, with U = 1 eV on V: V, majority 0.99 × 2, 0.32, 0.27, 0.18 and minority 0.25, 0.19, 0.11, 0.08, 0.06.", "The electrons with a U may settle in several states, and this is the lowest that a search found in this cell. The orbitals with a U have less symmetry than the starting structure, and the atoms were free to follow.", "The band gap is indirect, from Γ to the zone-boundary point k = (0.5, 0, 0.5). Both edges of the gap belong to the majority spin. The least direct gap within one spin lies at a point near k = (0.34, 0, 0). Here k is in the reciprocal axes of the conventional cell."]}, "run_times": {"relaxation_and_ground_state": ["The learned potential PET-OMat, first guess at the structure, which DFT may not use (8 atoms): 10 s on 4 vCPUs (AMD EPYC).", "r²SCAN+U+rVV10 single point (8 atoms, 3×3×3 k-mesh, spin-polarised): 55 s on 4 vCPUs (Intel Xeon).", "r²SCAN+U+rVV10 search for the lowest filling of the orbitals, 3 runs (8 atoms, 2×2×2 k-mesh, spin-polarised, light settings): 22 s to 2.9 min each on 4 vCPUs (Intel Xeon), summing to 4.2 min.", "r²SCAN+U+rVV10 single point, 14 runs: from 4 s (8 atoms, 3×3×3 k-mesh, light settings) to 16 s (8 atoms, 3×3×3 k-mesh, spin-polarised) on 4 vCPUs, summing to 2.6 min.", "r²SCAN+U+rVV10 relaxation (8 atoms, 3×3×3 k-mesh, spin-polarised, 7 steps): 39 s on 4 vCPUs (Intel Xeon).", "r²SCAN+U+rVV10 relaxation, 5 runs (spin-polarised): from 7 s (8 atoms, 3×3×3 k-mesh, 3 steps) to 38 s (16 atoms, 64 k-points, 2 steps) on 16 vCPUs, summing to 97 s.", "r²SCAN+U+rVV10 single point with band energies, 3 runs (8 atoms, 128 k-points, spin-polarised): from 14 s (bands at 15 k-points) to 19 s (bands at 54 k-points) on 16 vCPUs (Intel Xeon), summing to 49 s.", "Together these used 73 vCPU-minutes."]}}